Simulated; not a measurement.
{"formula": "PbCoF4", "space_group": "I4_1/a", "property": "band gap", "method": {"name": "HSE06, without phonons or spin–orbit coupling, but for the values that name the coupling", "program": "dft", "known_error": "In our tests on 44 magnetic insulators of 3d metals, HSE06 missed the measured gap, mostly an edge of absorption, by 0.7 eV on average, and was usually too wide."}, "notes": ["HSE06's band edges were sought on its k-mesh, at points where the ground state's bands lie at or near their edges, and where its own levels pointed to a narrower gap. So a place that symmetry doesn't fix is usually taken from those bands, and is only rough.", "Excitations within a partly filled d shell can absorb light far below this gap.", "That is with the moments along c, and is only an estimate, since a magnet's band edges may be other states in the two methods.", "Coordinates of k are in the reciprocal axes of the conventional cell.", "The remaining notes are on the crystal's structure and ground state.", "r²SCAN+U can choose the wrong magnetic order, or give one to a crystal that really has none."], "values": {"band_gap_eV": 5.04, "gap_type": "indirect", "valence_top_at": "Γ", "conduction_bottom_at": "near k = (0.04, 0.54, 0)", "least_direct_gap_eV": 5.23, "least_direct_gap_at": "near k = (0.06, 0.56, 0)", "band_gap_with_spin_orbit_eV": 4.82, "sizes_of_the_largest_moments_within_atomic_spheres_μB": {"Co": 2.59}}, "structure": {"origin_choice": 2, "cell": {"a": 5.535, "c": 11.656}, "sites": [["Pb", "4a", 0, 0.25, 0.125], ["Co", "4b", 0, 0.25, 0.625], ["F", "16f", 0.1758, 0.0091, 0.7145]], "relaxed_in": "r²SCAN+U (U = 2.3 eV on Co)", "starting_structure": "a calculated one from the Alexandria database"}, "ground_state": {"method": "r²SCAN+U", "program": "dft", "energy_above_hull_meV_per_atom": 44, "band_gap_eV": 4.11, "band_gap_with_spin_orbit_eV": 3.89, "magnetic_order": "antiferromagnetic"}, "notes_on_the_results": {"notes": ["The gap with spin–orbit coupling is HSE06's, less the 0.22 eV that the coupling takes from the gap in r²SCAN+U on this structure."]}, "run_times": {"this_property": ["HSE06 single point with band energies (12 atoms, 32 k-points, bands at 5 k-points, spin-polarised): 49 s on 16 vCPUs (Intel Xeon)."]}}